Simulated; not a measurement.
{"formula": "LaPd2Zn", "space_group": "R-3m", "property": "orbital make-up of the electronic states", "method": {"name": "r²SCAN, with Löwdin's projections of the states", "program": "our DFT code", "known_error": "In our tests on 61 crystals, our DFT code and VASP agreed within 0.05 eV on a centre and 1 point on a share nine times in ten, but another choice of orbitals often changes a share by 10 to 60% of itself, and typically moves a centre by 0.1 eV, or by 0.3 for an early metal's d and 0.7 for a metal's p."}, "notes": ["Our DFT code projects the states on free atoms' orbitals, made orthogonal by Löwdin's method, and our own script averages over energy, so counts and shares are approximate.", "A shell's centre is the mean energy of the middle 80% of its filled states, over all its element's atoms, and its marks are the means around their 10% and 90% points. Its count includes its share of the bonds, so a formally empty shell has one too.", "In our tests against measurement (in arXiv:1505.05245 and arXiv:2007.11150), r²SCAN put the d states of Zn and Cd 1.6 to 3.2 eV too high.", "Energies are from the Fermi level, and states are counted down to −12 eV, or −17 for La 5d and Zn 3d. A shell may have gaps between its marks, so its centre is a mean and needn't be a level. Weight in a distant band can pull a mark far out, and the centre too.", "Densities of states are of both spins, and are converged to about 5%, except beside narrow peaks and in dips. Those at the Fermi level are averaged over about 0.1 eV, so beside a steep edge they take in its tail.", "The d shell of La is wide enough to take in part of the neighbours' states, so its weight in the filled states and at the Fermi level can be too high.", "The f shell of La is empty in the free atom, so its count is mixed in from other states, and its weight in the filled states and at the Fermi level depends much on the projection."], "caution": "Some of these results are doubtful; see the notes after them.", "values": {"filled_shells": {"La 5d": {"electrons_per_atom": 2.1, "centre_eV": -2.37, "lower_mark_eV": -5.1, "upper_mark_eV": -0.3}, "La 4f": {"electrons_per_atom": 0.2, "centre_eV": -2.32, "lower_mark_eV": -4.3, "upper_mark_eV": -0.3}, "Pd 4d": {"electrons_per_atom": 9.4, "centre_eV": -3.17, "lower_mark_eV": -4.5, "upper_mark_eV": -2.1}, "Zn 3d": {"electrons_per_atom": 10.0, "centre_eV": -7.28, "lower_mark_eV": -7.4, "upper_mark_eV": -6.9}}, "states_at_the_fermi_level_per_eV_per_atom": 0.46, "mean_states_per_eV_per_atom_in_ranges_from_the_fermi_level": {"−1.5 to 0 eV": 0.41, "−0.3 to 0 eV": 0.46, "0 to 0.3 eV": 0.41, "0 to 1.5 eV": 0.67}, "shares_at_the_fermi_level_percent": {"La 5d": 39, "Pd 4d": 16, "La 4f": 4, "Zn 3d": 1, "the rest": 41}, "states_at_the_fermi_level_per_eV_per_atom_of_its_element": {"La 5d": 0.71, "La 4f": 0.072, "Pd 4d": 0.15, "Zn 3d": 0.012}}, "structure": {"cell": {"a": 4.393, "c": 14.719}, "sites": [["La", "3a", 0, 0, 0], ["Pd", "6c", 0, 0, 0.2095], ["Zn", "3b", 0, 0, 0.5]], "relaxed_in": "r²SCAN", "starting_structure": "a calculated one from the Alexandria database"}, "ground_state": {"method": "r²SCAN", "program": "our DFT code", "energy_above_hull_meV_per_atom": 8, "magnetic_order": "none"}, "notes_on_the_results": {"notes": ["Within 1.5 eV of the Fermi level the density of states, per eV and atom and averaged over about 0.1 eV, is highest (1.07) at +1.20 eV. Within 1.5 eV of the Fermi level it is lowest (0.35) at −0.45 eV.", "The rest of the states lies in shells that aren't named, such as most elements' outer s, or in no orbital, as between the atoms. At the Fermi level it is so large that the named shells are a poor description. Most metals' empty p shells aren't projected on, so their neighbours' counts and shares take in part of that weight."]}, "run_times": {"this_property": ["Our DFT code, r²SCAN single point with density of states (4 atoms, 10×10×10 k-mesh, 18×18×18 k-mesh for the density of states): 38 s on 4 vCPUs (AMD EPYC)."]}}